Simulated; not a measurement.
{"formula": "CaAl2SiO6", "space_group": "C2", "property": "large polarons", "method": {"name": "r²SCAN, by Fröhlich's model and Feynman's solution of it, from the band masses, the Born charges and the vibrations at Γ", "program": "dft", "known_error": "In our tests on six simple semiconductors and halides, the electrons' coupling lay within 20% of the value that follows from measurements in five (listed by Devreese, arXiv:cond-mat/0004497) and was half of it in CuCl (whose measured phonon we took from memory), and holes, edges of d or f bands and compounds of Pb, Bi or Po weren't tested."}, "notes": ["Masses are in electron masses, at the polar phonons' energy from each band edge, and α is the Fröhlich coupling. The model leaves out short-range forces, which can trap a carrier whatever its α.", "Here k is in the reciprocal vectors of the cell that is given.", "The remaining notes are on the crystal's structure and ground state.", "The gap in r²SCAN is typically 20 to 30% too narrow, by our tests."], "structure": {"cell": {"a": 9.604, "b": 8.633, "c": 5.281, "beta": 105.93}, "sites": [["Ca", "2a", 0, 0, 0], ["Ca", "2b", 0, 0.3775, 0.5], ["Al", "2a", 0, 0.5996, 0], ["Al", "2b", 0, 0.7789, 0.5], ["Al", "4c", 0.2146, 0.2878, 0.0368], ["Si", "4c", 0.2091, 0.0931, 0.5323], ["O", "4c", 0.0959, 0.7712, 0.8627], ["O", "4c", 0.1134, 0.6071, 0.3825], ["O", "4c", 0.1283, 0.4597, 0.928], ["O", "4c", 0.1389, 0.9244, 0.4458], ["O", "4c", 0.1431, 0.2031, 0.2756], ["O", "4c", 0.1459, 0.1636, 0.7628]], "relaxed_in": "r²SCAN", "starting_structure": "a calculated one from the Open Quantum Materials Database"}, "values": {"electron_frohlich_coupling": 1.99, "electron_polaron_binding_meV": 167, "electron_polaron_mass_m_e": 0.66, "hole_frohlich_coupling": null, "hole_polaron_binding_meV": null, "hole_polaron_mass_m_e": null, "mean_longitudinal_polar_phonon_meV": 81}, "ground_state": {"method": "r²SCAN", "program": "dft", "energy_above_hull_meV_per_atom": 21, "magnetic_order": "none"}, "notes_on_the_results": {"notes": ["ε∞ is 2.98 and ε₀ is 8.87, and 1/ε∞ − 1/ε₀, as a mean over directions, is 0.223. The longitudinal polar modes that screen most lie between 40 and 132 meV. One mean stands for them only roughly.", "Electrons, at Γ: the conductivity mass is 0.45, and α uses ⟨√m⟩² = 0.45. Summed over the polar modes, α is 1.99, and with a mean phonon of 81 meV the length √(ħ/2mω) is 10.1 Å. The polaron is bound by 167 meV, and its mass is 0.66.", "Holes, at a point near k = (0.24, 0.03, 0.21): the conductivity mass is 12, and α uses ⟨√m⟩² = 13. Summed over the polar modes, α is 10.70, and with a mean phonon of 81 meV the length √(ħ/2mω) is 1.9 Å. The polaron is bound by 1220 meV, and its mass is 2200. The polaron's binding and mass are unsure, since so strongly coupled a carrier may well trap itself and hop, which a large polaron's model doesn't describe. None of these numbers for the holes counts as a value, since in r²SCAN another valley at a point near k = (0, 0.7, 0), or a flat stretch of the band, lies within 0.05 eV of their edge, and the model leaves that out."]}, "run_times": {"this_property": ["r²SCAN DFPT Γ-point phonons, permittivity and Born charges with their ground state (20 atoms, 48 k-points, further k-points of its own for the field's response): 84 s on 16 vCPUs (Intel Xeon).", "r²SCAN single point with band energies, 2 runs (20 atoms, 48 k-points): 18 s (bands at 105 k-points) and 36 s (bands at 393 k-points) on 16 vCPUs (Intel Xeon).", "r²SCAN single point with band energies, 3 runs (20 atoms, 48 k-points): from 13 s (bands at 1 k-point) to 24 s (bands at 16 k-points) on 4 vCPUs (Intel Xeon), summing to 54 s.", "Together these used 40 vCPU-minutes."]}}